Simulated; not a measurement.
{"formula": "Y2TiO5", "space_group": "Pnma", "property": "point defect", "of": {"defect": "O vacancy", "site": ["O", "4c", 0.2653, 0.25, 0.3836]}, "method": {"name": "r²SCAN supercell at one k-point, searched from several starting structures in PBEsol, corrected for its size, and set against HSE06's band edges", "program": "VASP 6.6.1, with our DFT code for the band edges and the permittivity, and pydefect 0.10.1 for the correction", "known_error": "Seven anion vacancies' levels were 0.6 eV from measured ones on average; formation energies were 0.5 eV off for Schottky and Frenkel pairs, nearly all in halides, and a like calculation of neutral oxygen vacancies was 0.8 eV off."}, "notes": ["Charges from +2 to 0 were calculated, in a supercell of 96 atoms whose images lie 10.3 Å apart. There, at one mean-value k-point, away from Γ, VASP relaxed eight defect structures with PBEsol, and then, with r²SCAN, the best at each charge that the defect held. A relaxation stops, often at its first step in the second functional, once it is predicted to gain under 4 meV more in the first or 8 meV in the second, and that gain is counted. One that runs out of steps may have up to 50 meV left. The size correction (after Kumagai and Oba) uses a static permittivity of 12.9 to 17.0 by axis. Of three sites it is on the one that is lowest at a charge of +2, by 0.16 and 0.43 eV in PBEsol. Its other charges were started only there, and on another site its levels may differ. Of the five sites that O has, only three were calculated.", "In such a compound of Ti, HSE06's gap may be too wide as well as too narrow, and the levels' depths err with it. The edges' error also passes into the formation energies of charged states, and of those with a shallow or localised carrier.", "The remaining notes are on the crystal's structure and ground state.", "In a wide-gap oxide of Ti, V, Nb, Ta, Mo or W, the gap in r²SCAN is typically 0 to 15% below the measured edge of absorption, by our tests."], "caution": "Some of these results are doubtful; see the notes after them.", "structure": {"cell": {"a": 10.34, "b": 3.687, "c": 11.242}, "sites": [["Y", "4c", 0.1158, 0.25, 0.2232], ["Y", "4c", 0.1363, 0.25, 0.5563], ["Ti", "4c", 0.1735, 0.25, 0.8809], ["O", "4c", 0.0063, 0.25, 0.846], ["O", "4c", 0.2248, 0.25, 0.0429], ["O", "4c", 0.256, 0.25, 0.7299], ["O", "4c", 0.2653, 0.25, 0.3836], ["O", "4c", 0.4944, 0.25, 0.1052]], "relaxed_in": "r²SCAN", "starting_structure": "a calculated one from the Materials Project"}, "values": {"host_band_gap_eV": 5.19, "stable_charges": [2, 1, 0], "further_charges_may_be_stable": true, "transition_levels": [{"charges": "+2/+1", "above_valence_band_eV": 3.6, "below_conduction_band_eV": 1.59}, {"charges": "+1/0", "above_valence_band_eV": 3.85, "below_conduction_band_eV": 1.34}], "formation_energy_with_fermi_level_at_valence_band_top_eV": {"+2": -6.54, "+1": -2.95, "0": 0.91}, "formation_energy_with_fermi_level_in_mid_gap_eV": -1.36, "growth_for_these_energies": {"favours_the_defect": "most", "chemical_potentials_from_elements_at_0_K_eV": {"O": -4.97}, "in_equilibrium_with": ["solid Y₂O₃ from the Materials Project", "solid TiO from the Materials Project"]}, "opposite_growth": {"chemical_potentials_from_elements_at_0_K_eV": {"O": -1.1}, "in_equilibrium_with": ["O₂ gas at 1000 K and 1 bar"], "adds_to_formation_energy_eV": 3.87}, "unpaired_electrons": {"+2": 0, "+1": 1, "0": 0}, "capture_of_a_carrier": {"charge_before": 1, "captures": "hole", "zero_phonon_line_eV": 3.6, "relaxation_energy_eV": 1.12, "mean_phonon_energy_meV": 59, "huang_rhys_factor": 19.0, "classical_barrier_to_nonradiative_capture_eV": 1.36, "emission_peak_if_radiative_eV": 2.48, "emission_width_at_300_K_eV": 0.67}}, "ground_state": {"method": "r²SCAN", "program": "our DFT code", "energy_above_hull_meV_per_atom": 0, "magnetic_order": "none"}, "notes_on_the_results": {"notes": ["Aligned by the mean electrostatic potential, HSE06's valence-band top lies 0.74 eV below r²SCAN's, and its conduction-band bottom 0.60 eV above r²SCAN's, whose gap is 3.85 eV with the supercell's settings. Unless it is said below, a deep level stays put while those edges move, so its depth changes by that edge's shift.", "At a charge of +2, its 2 nearest Ti (at first 1.95 Å away) move about 0.2 Å outwards, and its 2 nearest Y (at first 2.37 Å away) move about 0.25 Å outwards. At a charge of +1, with one unpaired electron and 69% of the atoms' spin on two Ti, its 2 nearest Ti (at first 1.95 Å away) move about 0.1 Å outwards, and its 2 nearest Y (at first 2.37 Å away) move about 0.15 Å outwards. At a charge of 0, its 2 nearest Ti (at first 1.95 Å away) move by under 0.05 Å on average, and its 2 nearest Y (at first 2.37 Å away) move about 0.05 Å outwards.", "At a charge of +1 the defect can capture a hole from the valence-band top, which frees 3.60 eV. The atoms then move, by 2.2 amu^½ Å in mass-weighted distance, and give 1.12 eV to phonons, so the emission peaks at 2.48 eV. Of that relaxation, 0.33 eV is the correction for the cell's size, mostly for the ions' polarisation beyond it. The motion and its forces are only those within the cell. By the forces that set off that motion, the phonons' mean energy is 59 meV, and so the Huang–Rhys factor is 19. That makes the band 0.61 eV wide at half its height in the cold, and 0.67 eV at 300 K. The two states' parabolas cross 1.4 eV up, which is the classical barrier to capture without light. Any error in HSE06's gap passes into these energies. Stiff modes rule the phonons' mean energy, so the Huang–Rhys factor is a lower bound. The hole is taken from its band's edge, though by this method it first traps itself in this crystal, by 0.65 eV, which would lower the zero-phonon line by as much. In our tests in GaN, this method's emission peaks were 0.15 to 0.9 eV too low.", "No run was made at a negative charge, since the search stops where PBEsol shows no level of the defect's own for more electrons, so such a state isn't ruled out.", "O₂ is taken as no richer than at 1000 K and 1 bar, and all else is at 0 K. With the Fermi level less than 3.27 eV above the valence-band top its energy is below zero, so it would form until it had pushed the Fermi level back."]}, "run_times": {"this_property": ["Our DFT code, r²SCAN single point (32 atoms, 24 k-points): 18 s on 4 vCPUs (AMD EPYC).", "Our DFT code, HSE06 single point with band energies (32 atoms, 12 k-points, bands at 3 k-points): 1.8 min on 16 vCPUs (AMD EPYC).", "Our DFT code, r²SCAN single point with band energies (32 atoms, 48 k-points, bands at 4 k-points): 40 s on 4 vCPUs (AMD EPYC).", "Our DFT code, r²SCAN DFPT Γ-point phonons, permittivity and Born charges with their ground state (32 atoms, 24 k-points, further k-points of its own for the field's response): 83 s on 16 vCPUs (AMD EPYC).", "pydefect, finite-size charge corrections, 10 runs: 2 to 3 s each on 4 vCPUs (AMD EPYC), summing to 26 s.", "Its runs, timed or not, include those on the perfect crystal, and any on an element, but not those behind its hull of competing phases."]}}